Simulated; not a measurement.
{"formula": "La2YZnTe5", "space_group": "Cmc2_1", "property": "plasma frequency and Fermi velocity", "method": {"name": "r²SCAN+rVV10", "program": "The DFT code and BoltzTraP2 26.3.1", "known_error": "In our tests on 28 metals, its plasma frequencies missed the measured ones by 13% in the median and were mostly too high, most of all in the magnets Fe and FeSn, at 1.7 and 2.6 times the measured."}, "notes": ["BoltzTraP2 interpolated the bands from 504 irreducible k-points. The sums over the Fermi surface are at 300 K, without spin–orbit coupling. The plasma frequency is Drude's, unscreened. All electrons are taken to have one mean free path λ, which isn't calculated. Correlations that make electrons heavier are left out."], "caution": "The crystal's structure or ground state is in some doubt; see the notes after the results.", "values": {"plasma_frequency_eV": 2.03, "rms_fermi_velocity_1e5_m_per_s": 4.5, "resistivity_times_mean_free_path_1e-16_ohm_m2": 56.5, "lowest_plasma_frequency_eV": 0.9, "highest_plasma_frequency_eV": 2.77, "resistivity_times_mean_free_path_along_best_axis_1e-16_ohm_m2": 31.8, "resistivity_times_mean_free_path_along_worst_axis_1e-16_ohm_m2": 266}, "structure": {"cell": {"a": 4.327, "b": 18.82, "c": 13.49}, "sites": [["La", "4a", 0, 0.1225, 0], ["La", "4a", 0, 0.1189, 0.351], ["Y", "4a", 0, 0.1843, 0.6675], ["Zn", "4a", 0, 0.4447, 0.2653], ["Te", "4a", 0, 0.0218, 0.6666], ["Te", "4a", 0, 0.3026, 0.0076], ["Te", "4a", 0, 0.3087, 0.3324], ["Te", "4a", 0, 0.3463, 0.6759], ["Te", "4a", 0, 0.4968, 0.9385]], "relaxed_in": "r²SCAN+rVV10", "starting_structure": "a calculated one from the Alexandria database"}, "ground_state": {"method": "r²SCAN+rVV10", "program": "dft", "energy_above_hull_meV_per_atom": 58, "magnetic_order": "none"}, "notes_on_the_results": {"notes": ["The plasma frequency is 2.77 eV along a, 1.96 along c and 0.90 along b, with a root mean square of 2.03. On their own k-mesh, these sums have 0.24 states per eV and atom at the Fermi level.", "The resistivity times λ is 31.8 × 10⁻¹⁶ Ω m² along a, 55.8 along c and 266 along b, with a harmonic mean of 56.5.", "The remaining notes are on the crystal's structure and ground state.", "The crystal's relaxation moved far from the starting structure."]}, "run_times": {"this_property": ["r²SCAN+rVV10 single point with band energies, 7 runs (18 atoms, 120 k-points): from 59 s (bands at 34 k-points) to 4.1 min (bands at 504 k-points) on 16 vCPUs (Intel Xeon), summing to 19 min.", "BoltzTraP2, band interpolation and Boltzmann transport, 4 runs (18 atoms): from 2 s (8 bands, 34 irreducible k-points) to 4 s (7 bands, 504 irreducible k-points) on 4 vCPUs (AMD EPYC), summing to 12 s.", "Together these used 5.2 vCPU-hours."]}}